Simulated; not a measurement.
{"formula": "BaBiCuSe3", "space_group": "P2_1/m", "property": "lattice thermal conductivity", "of": {"temperature_K": 600}, "method": {"name": "the phonons' Boltzmann equation with three-phonon, four-phonon and isotope scattering, and wave-like tunnelling between branches, on forces from r²SCAN+rVV10", "program": "The DFT code, phono3py 4.13 and FourPhonon 1.3, with our own scripts for the force constants", "known_error": "In our tests near 300 K, some in PBEsol, crystals that were too anharmonic for this method or had imaginary modes came out at 0.3 to 4 times the measured value."}, "notes": ["The crystal is taken as perfectly ordered, and any mixing of its elements on one kind of site, as in a solid solution, would usually lower the conductivity, and greatly if their masses differ widely.", "An element's sites are numbered in the order in which the structure lists them.", "Wavevectors q are in the reciprocal axes of the conventional cell.", "The vibrations are calculated without spin–orbit coupling, which can shift them with such heavy atoms.", "The remaining notes are on the crystal's structure and ground state.", "The ground state's two gaps alone don't show whether spin–orbit coupling has inverted the bands.", "r²SCAN+rVV10 puts Cu's and Ag's filled d levels too high, so such a compound's gap is typically 0.6 to 1.1 eV too narrow, and can close.", "With spin–orbit coupling a gap in r²SCAN+rVV10 is usually too narrow, unless the bands are inverted, so it needn't be nearer the real one than the gap without."], "caution": "Some of these results are doubtful; see the notes after them.", "values": {"conductivity_W_per_m_K": null}, "structure": {"cell": {"a": 8.942, "b": 4.189, "c": 9.164, "beta": 104.28}, "sites": [["Ba", "2e", 0.1844, 0.25, 0.2452], ["Bi", "2e", 0.6685, 0.25, 0.1574], ["Cu", "2e", 0.0721, 0.25, 0.5795], ["Se", "2e", 0.1084, 0.25, 0.8645], ["Se", "2e", 0.5568, 0.25, 0.8248], ["Se", "2e", 0.7912, 0.25, 0.4789]], "relaxed_in": "r²SCAN+rVV10", "starting_structure": "a calculated one from the Alexandria database"}, "ground_state": {"method": "r²SCAN+rVV10", "program": "dft", "energy_above_hull_meV_per_atom": 14, "magnetic_order": "none"}, "notes_on_the_results": {"notes": ["The conductivity isn't settled, since in displacements as large as thermal motion's at 600 K the cubic forces are 33.8% of the harmonic ones, and we trust force constants of the lattice at rest only up to 30%. The fitted force constants give no imaginary phonon.", "Its phonons' widths are on average 20.3% of their frequencies, counting none as over 100%, where we trust this perturbation theory only up to 8%. Without four-phonon scattering, whose calculated rates are unsure once they are so high, the mean width would be 13.2%. The solution itself came to 0.54 W/(m K), as a mean over directions. That and the figures below may be far off, and count as no values. In our tests, crystals that were too anharmonic mostly came out at 0.4 to 0.9 times their measured conductivities, but CuI at 4 times. The force constants were fitted to the forces in 118 randomly displaced supercells, with Born charges found by perturbation theory with r²SCAN.", "By direction, the solution came to 0.48 W/(m K) along a, 0.68 along b and 0.44 along c, and its principal values are 0.43, 0.51 and 0.68. The lowest lies 25° from c.", "The heat capacity is 1.48 MJ/(m³ K). In displacements as large as classical thermal motion's, the cubic forces are 34% of the harmonic ones. The strongest bonds set that figure, which says little of a loosely held atom. Over all the modes, most of which carry little heat, the phonons' widths are on average 20.3% of their frequencies, and would be 13.2% without four-phonon scattering. Four-phonon collisions make 18% of the scattering of those that carry the heat.", "Half of the heat is carried by phonons below 25 cm⁻¹, and nine tenths below 71, in a spectrum that reaches 193. Half is carried by free paths of over 10 nm, in modes that hold 0.43% of the heat capacity. Half is carried by phonons that are faster than 1.7 km/s, and half by those that live longer than 5.9 ps. These medians follow whichever modes still carry the heat, so more scattering can raise them.", "By frequency, in steps of 20 cm⁻¹ from zero, the shares of the heat are 35, 40, 14, 3, 3 and 4%, with 3% above 120. By branch, counted from the lowest at each wavevector, the first 6 carry 32, 22, 23, 4, 3 and 2%, and the other 30 together 14%.", "These are the 8 modes with the largest shares of the heat on this mesh of 735 wavevectors, each with its number of equivalent wavevectors, its frequency, speed and lifetime, and their joint share: branch 1 at q = (0, 1/15, 0), ×2, 9 cm⁻¹, 1.7 km/s, 58 ps, 3.3%; branch 3 at q = (1/7, 0, 0), ×2, 16 cm⁻¹, 2.9 km/s, 20 ps, 3.2%; branch 3 at q = (0, 1/15, 1/7), ×4, 26 cm⁻¹, 3.3 km/s, 8.5 ps, 3.1%; branch 1 at q = (1/7, 0, 0), ×2, 10 cm⁻¹, 1.7 km/s, 50 ps, 2.9%; branch 3 at q = (0, 1/15, 0), ×2, 20 cm⁻¹, 3.8 km/s, 10 ps, 2.8%; branch 2 at q = (1/7, 1/15, 0), ×4, 13 cm⁻¹, 1.8 km/s, 24 ps, 2.6%; branch 3 at q = (1/7, 0, −1/7), ×2, 21 cm⁻¹, 3.1 km/s, 14 ps, 2.6%; branch 1 at q = (0, 0, 1/7), ×2, 9 cm⁻¹, 1.6 km/s, 52 ps, 2.6%. The modes nearest Γ also stand for the longer waves that the mesh misses, so their shares, and those of the lowest frequencies, depend on the mesh. The four-phonon rates are sampled at random, so the lifetime and share of a mode that is scattered mostly that way can be far off.", "It would be 16% higher without four-phonon scattering, the same with one isotope of each element, and the same by relaxation times, which treat every collision as resisting the flow. Tunnelling between modes gives 40% of it, or 0.22 W/(m K), which is left out of the shares of the heat above. Our own correction for the longest sound waves, which phono3py's mesh samples poorly, gives 10% of the conductivity. In grains of 100 nm, whose walls scatter every phonon, it is 0.48 W/(m K), or 89% as much. That includes 0.22 W/(m K) of tunnelling, which was calculated again with the walls' scattering added to the modes' widths. Of the heat in those grains, tunnelling aside, half is carried below 28 cm⁻¹ and nine tenths below 88, and the lowest three branches carry 72%. With tunnelling, the conductivity within such a grain is 0.42 W/(m K) along a, 0.61 along b and 0.39 along c. Tunnelling isn't calculated again for the mean values without four-phonon scattering and with one isotope of each element, but is held at 0.22 W/(m K).", "By the fitted force constants, the lowest optical mode at Γ is 36 cm⁻¹, with 48% of its kinetic energy on Bi, 29% on Ba and 22% on Se (11% on Se1); and the lowest mode of the waves that double the cell, at q = (0, 0, 1/2), is 20 cm⁻¹, moving the atoms mostly along a, with 39% of its kinetic energy on Bi, 31% on Se (16% on Se1 and 15% on Se2) and 29% on Ba. Under 40 cm⁻¹ the fit can be off by tens of cm⁻¹, and can hide a weak instability. A mode can be low because its atoms are heavy, so these shares needn't show which atom is held most loosely.", "At 600 K its phonons are strongly damped. Heat then also shifts their frequencies, which is left out, and can change the value by a third or more.", "A separate calculation of its harmonic spectrum, by frozen waves, found no imaginary mode at its own wavevectors.", "The remaining notes are on the crystal's structure and ground state.", "The crystal lies 14 meV per atom above another structure of this formula, one built by analogy with a form of BaLaCuSe₃, in space group Pnma."]}, "run_times": {"this_property": ["Drawing of randomly displaced supercells: 1 s on 4 vCPUs (Intel Xeon).", "r²SCAN+rVV10 single point, 122 runs: from 6 s (48 atoms, 4 k-points) to 1.7 min (60 atoms, 18 k-points) on 16 vCPUs, summing to 41 min.", "r²SCAN DFPT permittivity and Born charges with their ground state (12 atoms, 72 k-points, 275-point k-mesh for the density and further k-points of its own for the field's response): 5.5 min on 16 vCPUs (Intel Xeon).", "phono3py and FourPhonon, phonon Boltzmann transport with three-phonon scattering and randomly sampled four-phonon processes, after a fit of force constants to given forces (12 atoms, 735 three-phonon q-points): 5.4 min on 16 vCPUs (AMD EPYC).", "Together these used 14 vCPU-hours."]}}